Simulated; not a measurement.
{"formula": "CaFe2Ti2(PO4)6", "space_group": "R3", "property": "infrared spectrum", "method": {"name": "r²SCAN+U (U = 2.5 eV on Fe and 1.4 eV on Ti), from the harmonic vibrations at Γ and the Born charges, with those charges from Berry phases, and with the electronic permittivity in HSE06", "program": "dft", "known_error": "In our tests of r²SCAN on 200 measured infrared and Raman lines of 41 crystals, half of the frequencies were within 1.6% and nine in ten within 7%, soft ones worst, but no intensity was compared with a measurement; none of those tests was on a magnet."}, "notes": ["In our tests HSE06's electronic permittivity was 5% below the measured one in MnO, and 7 to 25% below PBEsol+U's in four oxides.", "By symmetry, the optical modes are 34A + 34E, seen in both Raman and infrared spectra.", "Only a few kinds of bond are examined in naming a mode's motion, so it may also stretch others.", "The lines are at their harmonic, transverse frequencies. Stability away from Γ wasn't calculated. Intensities are areas, averaged over directions and for a mole of the formula as it's written. A relative one has the largest as 100. Brackets give the direction of the field that is absorbed. Only the main shares of the kinetic energy are given.", "The remaining notes are on the crystal's structure and ground state.", "In our tests on oxides, the gap in r²SCAN with a U missed measured ones by 0.5 eV on average, and was about as often too wide as too narrow.", "r²SCAN+U can choose the wrong magnetic order, or give one to a crystal that really has none."], "caution": "Some of these results are doubtful; see the notes after them.", "values": {"infrared_active_lines": 68, "strongest_line_cm-1": 951, "its_intensity_km_per_mol": 5980, "total_intensity_km_per_mol": 57876, "highest_polar_longitudinal_frequency_cm-1": 1205, "lines": [{"frequency_cm-1": 79, "symmetry": "E (⊥ c)", "relative_intensity": 6, "raman_active": true, "kinetic_energy": "O 64%, Ca 27%"}, {"frequency_cm-1": 90, "symmetry": "E (⊥ c)", "relative_intensity": 1, "raman_active": true, "kinetic_energy": "O 63%, Ca 27%"}, {"frequency_cm-1": 118, "symmetry": "A (∥ c)", "relative_intensity": 3, "raman_active": true, "kinetic_energy": "O 73%", "motion": "turns PO₄ groups"}, {"frequency_cm-1": 128, "symmetry": "E (⊥ c)", "relative_intensity": 3, "raman_active": true, "kinetic_energy": "O 58%, Ca 26%"}, {"frequency_cm-1": 141, "symmetry": "A (∥ c)", "relative_intensity": 0, "raman_active": true, "kinetic_energy": "O 76%", "motion": "turns PO₄ groups"}, {"frequency_cm-1": 148, "symmetry": "E (⊥ c)", "relative_intensity": 0, "raman_active": true, "kinetic_energy": "O 67%, P 16%"}, {"frequency_cm-1": 158, "symmetry": "A (∥ c)", "relative_intensity": 1, "raman_active": true, "kinetic_energy": "O 73%, P 21%", "motion": "shifts PO₄ groups"}, {"frequency_cm-1": 163, "symmetry": "E (⊥ c)", "relative_intensity": 2, "raman_active": true, "kinetic_energy": "O 50%, Fe 23%"}, {"frequency_cm-1": 176, "symmetry": "E (⊥ c)", "relative_intensity": 8, "raman_active": true, "kinetic_energy": "O 44%, Ti 19%, Fe 18%"}, {"frequency_cm-1": 181, "symmetry": "A (∥ c)", "relative_intensity": 0, "raman_active": true, "kinetic_energy": "O 48%, P 26%, Fe 17%", "motion": "shifts PO₄ groups"}, {"frequency_cm-1": 185, "symmetry": "A (∥ c)", "relative_intensity": 0, "raman_active": true, "kinetic_energy": "O 63%, P 28%", "motion": "shifts PO₄ groups"}, {"frequency_cm-1": 193, "symmetry": "E (⊥ c)", "relative_intensity": 1, "raman_active": true, "kinetic_energy": "O 59%, Ti 16%"}, {"frequency_cm-1": 210, "symmetry": "A (∥ c)", "relative_intensity": 0, "raman_active": true, "kinetic_energy": "O 82%", "motion": "turns PO₄ groups"}, {"frequency_cm-1": 212, "symmetry": "E (⊥ c)", "relative_intensity": 0, "raman_active": true, "kinetic_energy": "O 76%, P 16%"}, {"frequency_cm-1": 218, "symmetry": "A (∥ c)", "relative_intensity": 4, "raman_active": true, "kinetic_energy": "Ca 44%, O 42%"}, {"frequency_cm-1": 229, "symmetry": "E (⊥ c)", "relative_intensity": 32, "raman_active": true, "kinetic_energy": "O 74%"}, {"frequency_cm-1": 234, "symmetry": "A (∥ c)", "relative_intensity": 0, "raman_active": true, "kinetic_energy": "O 77%, P 19%", "motion": "shifts PO₄ groups"}, {"frequency_cm-1": 242, "symmetry": "A (∥ c)", "relative_intensity": 4, "raman_active": true, "kinetic_energy": "O 89%", "motion": "turns PO₄ groups"}, {"frequency_cm-1": 253, "symmetry": "E (⊥ c)", "relative_intensity": 3, "raman_active": true, "kinetic_energy": "O 74%"}, {"frequency_cm-1": 264, "symmetry": "A (∥ c)", "relative_intensity": 3, "raman_active": true, "kinetic_energy": "O 34%, Fe 29%, Ca 22%"}, {"frequency_cm-1": 271, "symmetry": "E (⊥ c)", "relative_intensity": 2, "raman_active": true, "kinetic_energy": "O 87%", "motion": "turns PO₄ groups"}, {"frequency_cm-1": 273, "symmetry": "A (∥ c)", "relative_intensity": 1, "raman_active": true, "kinetic_energy": "O 81%"}, {"frequency_cm-1": 282, "symmetry": "E (⊥ c)", "relative_intensity": 0, "raman_active": true, "kinetic_energy": "O 84%"}, {"frequency_cm-1": 296, "symmetry": "A (∥ c)", "relative_intensity": 9, "raman_active": true, "kinetic_energy": "O 51%, Fe 27%"}, {"frequency_cm-1": 304, "symmetry": "E (⊥ c)", "relative_intensity": 14, "raman_active": true, "kinetic_energy": "O 57%, Fe 32%"}, {"frequency_cm-1": 308, "symmetry": "A (∥ c)", "relative_intensity": 2, "raman_active": true, "kinetic_energy": "O 65%, Ti 24%"}, {"frequency_cm-1": 320, "symmetry": "E (⊥ c)", "relative_intensity": 93, "raman_active": true, "kinetic_energy": "O 55%, Ti 30%"}, {"frequency_cm-1": 333, "symmetry": "E (⊥ c)", "relative_intensity": 32, "raman_active": true, "kinetic_energy": "O 67%, Ti 17%"}, {"frequency_cm-1": 335, "symmetry": "A (∥ c)", "relative_intensity": 2, "raman_active": true, "kinetic_energy": "O 37%, Ti 33%"}, {"frequency_cm-1": 344, "symmetry": "A (∥ c)", "relative_intensity": 69, "raman_active": true, "kinetic_energy": "O 67%, Fe 19%"}, {"frequency_cm-1": 350, "symmetry": "E (⊥ c)", "relative_intensity": 19, "raman_active": true, "kinetic_energy": "O 73%"}, {"frequency_cm-1": 364, "symmetry": "E (⊥ c)", "relative_intensity": 11, "raman_active": true, "kinetic_energy": "O 79%"}, {"frequency_cm-1": 375, "symmetry": "A (∥ c)", "relative_intensity": 13, "raman_active": true, "kinetic_energy": "O 75%"}, {"frequency_cm-1": 393, "symmetry": "A (∥ c)", "relative_intensity": 7, "raman_active": true, "kinetic_energy": "O 79%", "motion": "bends PO₄ groups"}, {"frequency_cm-1": 398, "symmetry": "E (⊥ c)", "relative_intensity": 6, "raman_active": true, "kinetic_energy": "O 85%", "motion": "bends PO₄ groups"}, {"frequency_cm-1": 412, "symmetry": "E (⊥ c)", "relative_intensity": 3, "raman_active": true, "kinetic_energy": "O 91%", "motion": "bends PO₄ groups"}, {"frequency_cm-1": 414, "symmetry": "A (∥ c)", "relative_intensity": 0, "raman_active": true, "kinetic_energy": "O 95%", "motion": "bends PO₄ groups"}, {"frequency_cm-1": 444, "symmetry": "E (⊥ c)", "relative_intensity": 6, "raman_active": true, "kinetic_energy": "O 95%", "motion": "bends PO₄ groups"}, {"frequency_cm-1": 444, "symmetry": "A (∥ c)", "relative_intensity": 0, "raman_active": true, "kinetic_energy": "O 95%", "motion": "bends PO₄ groups"}, {"frequency_cm-1": 457, "symmetry": "A (∥ c)", "relative_intensity": 0, "raman_active": true, "kinetic_energy": "O 96%", "motion": "bends PO₄ groups"}, {"frequency_cm-1": 508, "symmetry": "E (⊥ c)", "relative_intensity": 0, "raman_active": true, "kinetic_energy": "O 64%, P 35%", "motion": "bends PO₄ groups"}, {"frequency_cm-1": 528, "symmetry": "E (⊥ c)", "relative_intensity": 0, "raman_active": true, "kinetic_energy": "O 62%, P 34%", "motion": "bends PO₄ groups"}, {"frequency_cm-1": 530, "symmetry": "A (∥ c)", "relative_intensity": 2, "raman_active": true, "kinetic_energy": "O 62%, P 33%", "motion": "bends PO₄ groups"}, {"frequency_cm-1": 540, "symmetry": "E (⊥ c)", "relative_intensity": 11, "raman_active": true, "kinetic_energy": "O 59%, P 34%", "motion": "bends PO₄ groups"}, {"frequency_cm-1": 547, "symmetry": "A (∥ c)", "relative_intensity": 0, "raman_active": true, "kinetic_energy": "O 62%, P 34%", "motion": "bends PO₄ groups"}, {"frequency_cm-1": 558, "symmetry": "A (∥ c)", "relative_intensity": 0, "raman_active": true, "kinetic_energy": "O 63%, P 33%", "motion": "bends PO₄ groups"}, {"frequency_cm-1": 573, "symmetry": "E (⊥ c)", "relative_intensity": 22, "raman_active": true, "kinetic_energy": "O 68%, P 30%", "motion": "bends PO₄ groups"}, {"frequency_cm-1": 578, "symmetry": "A (∥ c)", "relative_intensity": 4, "raman_active": true, "kinetic_energy": "O 60%, P 29%", "motion": "bends PO₄ groups"}, {"frequency_cm-1": 601, "symmetry": "E (⊥ c)", "relative_intensity": 9, "raman_active": true, "kinetic_energy": "O 62%, P 27%", "motion": "bends PO₄ groups"}, {"frequency_cm-1": 608, "symmetry": "A (∥ c)", "relative_intensity": 2, "raman_active": true, "kinetic_energy": "O 64%, P 34%", "motion": "bends PO₄ groups"}, {"frequency_cm-1": 621, "symmetry": "E (⊥ c)", "relative_intensity": 12, "raman_active": true, "kinetic_energy": "O 62%, P 26%", "motion": "bends PO₄ groups"}, {"frequency_cm-1": 635, "symmetry": "A (∥ c)", "relative_intensity": 10, "raman_active": true, "kinetic_energy": "O 62%, P 24%", "motion": "bends PO₄ groups"}, {"frequency_cm-1": 905, "symmetry": "A (∥ c)", "relative_intensity": 23, "raman_active": true, "kinetic_energy": "O 69%, P 31%", "motion": "stretches P–O antisymmetrically"}, {"frequency_cm-1": 923, "symmetry": "E (⊥ c)", "relative_intensity": 21, "raman_active": true, "kinetic_energy": "O 68%, P 32%", "motion": "stretches P–O antisymmetrically"}, {"frequency_cm-1": 951, "symmetry": "E (⊥ c)", "relative_intensity": 100, "raman_active": true, "kinetic_energy": "O 65%, P 35%", "motion": "stretches P–O antisymmetrically"}, {"frequency_cm-1": 957, "symmetry": "A (∥ c)", "relative_intensity": 41, "raman_active": true, "kinetic_energy": "O 67%, P 33%", "motion": "stretches P–O antisymmetrically"}, {"frequency_cm-1": 961, "symmetry": "E (⊥ c)", "relative_intensity": 30, "raman_active": true, "kinetic_energy": "O 74%, P 25%", "motion": "stretches P–O"}, {"frequency_cm-1": 993, "symmetry": "A (∥ c)", "relative_intensity": 46, "raman_active": true, "kinetic_energy": "O 81%, P 18%", "motion": "stretches P–O"}, {"frequency_cm-1": 996, "symmetry": "E (⊥ c)", "relative_intensity": 41, "raman_active": true, "kinetic_energy": "O 75%, P 24%", "motion": "stretches P–O"}, {"frequency_cm-1": 999, "symmetry": "A (∥ c)", "relative_intensity": 17, "raman_active": true, "kinetic_energy": "O 69%, P 30%", "motion": "stretches P–O antisymmetrically"}, {"frequency_cm-1": 1003, "symmetry": "E (⊥ c)", "relative_intensity": 91, "raman_active": true, "kinetic_energy": "O 69%, P 31%", "motion": "stretches P–O antisymmetrically"}, {"frequency_cm-1": 1028, "symmetry": "E (⊥ c)", "relative_intensity": 39, "raman_active": true, "kinetic_energy": "O 93%", "motion": "stretches P–O"}, {"frequency_cm-1": 1048, "symmetry": "E (⊥ c)", "relative_intensity": 25, "raman_active": true, "kinetic_energy": "O 61%, P 39%", "motion": "stretches P–O antisymmetrically"}, {"frequency_cm-1": 1068, "symmetry": "E (⊥ c)", "relative_intensity": 27, "raman_active": true, "kinetic_energy": "O 68%, P 31%", "motion": "stretches P–O antisymmetrically"}, {"frequency_cm-1": 1073, "symmetry": "A (∥ c)", "relative_intensity": 5, "raman_active": true, "kinetic_energy": "O 84%, P 15%", "motion": "stretches P–O"}, {"frequency_cm-1": 1079, "symmetry": "A (∥ c)", "relative_intensity": 0, "raman_active": true, "kinetic_energy": "O 74%, P 25%", "motion": "stretches P–O"}, {"frequency_cm-1": 1177, "symmetry": "A (∥ c)", "relative_intensity": 20, "raman_active": true, "kinetic_energy": "O 67%, P 32%", "motion": "stretches P–O antisymmetrically"}, {"frequency_cm-1": 1197, "symmetry": "A (∥ c)", "relative_intensity": 4, "raman_active": true, "kinetic_energy": "O 66%, P 33%", "motion": "stretches P–O antisymmetrically"}]}, "structure": {"cell": {"a": 8.273, "c": 22.185}, "sites": [["Ca", "3a", 0, 0, -0.0003], ["Fe", "3a", 0, 0, 0.1473], ["Fe", "3a", 0, 0, 0.6473], ["Ti", "3a", 0, 0, 0.3537], ["Ti", "3a", 0, 0, 0.853], ["P", "9b", 0.0037, 0.2852, 0.747], ["P", "9b", 0.0427, 0.6637, 0.918], ["O", "9b", 0.0192, 0.8102, 0.1919], ["O", "9b", -0.0271, 0.805, 0.9133], ["O", "9b", 0.0846, 0.219, 0.6955], ["O", "9b", 0.0825, 0.2246, 0.4004], ["O", "9b", 0.144, 0.4756, 0.4733], ["O", "9b", 0.1872, 0.7385, 0.969], ["O", "9b", 0.2022, 0.7494, 0.2633], ["O", "9b", 0.1447, 0.4937, 0.7503]], "relaxed_in": "r²SCAN+U (U = 2.5 eV on Fe and 1.4 eV on Ti)", "starting_structure": "a calculated one from the Materials Project"}, "ground_state": {"method": "r²SCAN+U", "program": "dft", "energy_above_hull_meV_per_atom": 53, "magnetic_order": "ferromagnetic", "kind_of_order_is_decided_in_this_method": false}, "notes_on_the_results": {"notes": ["For one entry of the Born tensor of the site Fe2, r²SCAN+U gives 0.58 e and HSE06 gives −1.60 e. So large a difference is rare in our runs, and either calculation's Born charges may be far off, as may any figure that rests on them.", "The second strongest line, at 320 cm⁻¹, is 93% as strong as the strongest, so a small error could make them change places.", "The Born charges, as means over directions and each element's atoms, are 2.76 for Ca, 4.12 for Fe, 6.13 for Ti, 4.28 for P and −2.04 for O. A line's dipole needn't follow from the mean Born charges, since their principal values run from 1.84 to 3.22 for Ca, from 0.46 to 8.48 for Fe, from 3.28 to 7.94 for Ti, from 0.93 to 6.96 for P and from −4.92 to 0.90 for O.", "The remaining notes are on the crystal's structure and ground state.", "The crystal's relaxation moved far from the starting structure.", "The magnetic order is undecided, since the lowest states are too close to rank with confidence."]}, "run_times": {"this_property": ["r²SCAN+U finite-difference Γ-point phonons with their ground state (35 atoms, 98 k-points, spin-polarised): 86 min on 16 vCPUs (Intel Xeon).", "r²SCAN+U single point with Berry-phase polarisation, 71 runs (35 atoms, 5×5×5 k-mesh, spin-polarised): 23 s to 3.5 min each on 16 vCPUs, summing to 2.3 h.", "HSE06 single point (35 atoms, 25 k-points, spin-polarised): 12 min on 16 vCPUs (Intel Xeon).", "HSE06 DFPT permittivity and Born charges with their ground state (35 atoms, 25 k-points, further k-points of its own for the field's response, spin-polarised): 35 min on 32 vCPUs (Intel Xeon).", "Together these used 82 vCPU-hours."]}}